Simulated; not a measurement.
{"formula": "Zr2PtAl2", "space_group": "P4/mbm", "property": "relaxed structure and formation energy", "method": {"name": "r²SCAN", "program": "dft", "known_error": "On alloys and other crystals with few anions or none in our tests, it missed measured formation enthalpies by 0.05 eV per atom and volumes by 1.5% on average. Its competing phases and elements may have used any of our builds. Put on one zero, their energies agreed within 0.13 meV per atom in nine of ten, but about one magnetic run in fifty ended in another state."}, "notes": ["A learned potential took the relaxation's first steps, and DFT finished it. No distortion of lower symmetry was looked for, except any that an order of spins or orbitals brings, so the crystal may be unstable against one.", "The values with spin–orbit coupling rest on a further run, with no atom moved. All the others leave it out.", "The hull is built from a list of measured and predicted phases of these elements, in the same method. Most of those were relaxed by a learned potential and then loosely by DFT, which in a few left the potential's cell as it was.", "In our tests the cohesive energies of 22 transition metals missed by 0.4 eV per atom on average, and a compound carries its elements' errors in proportion.", "The states at the Fermi level are averaged over about 0.1 eV.", "The formation energy is relative to ω-Zr (lower in r²SCAN than its usual form), fcc Pt and fcc Al.", "Our list of phases has no other structure of this formula, so none was compared."], "structure": {"cell": {"a": 6.479, "c": 4.349}, "sites": [["Zr", "4g", 0.1694, 0.6694, 0], ["Pt", "2b", 0, 0, 0.5], ["Al", "4h", 0.3601, 0.8601, 0.5]], "relaxed_in": "r²SCAN", "before_relaxation": {"source": "a calculated one from the Alexandria database", "space_group": "P4/mbm", "cell": {"a": 6.52, "c": 4.342}, "sites": [["Zr", "4g", 0.1693, 0.6693, 0], ["Pt", "2b", 0, 0, 0.5], ["Al", "4h", 0.3606, 0.8606, 0.5]]}}, "values": {"formation_energy_eV_per_atom": -0.857, "energy_above_hull_meV_per_atom": 47, "cohesive_energy_eV_per_atom": 5.71, "band_gap_eV": 0.0, "states_at_fermi_level_per_eV_per_atom": 0.32, "unenhanced_sommerfeld_coefficient_mJ_per_K2_per_mol_of_atoms": 0.76, "density_g_per_cm3": 7.85, "volume_Å3_per_atom": 18.26, "magnetic_order": "none", "formation_energy_with_spin_orbit_eV_per_atom": -0.855, "band_gap_with_spin_orbit_eV": 0.0, "states_at_fermi_level_with_spin_orbit_per_eV_per_atom": 0.32, "dimensions_of_bonding": 3, "is_polar": false, "nearest_neighbours_Å": {"Pt–Al": 2.5, "Zr–Al": 2.79}, "neighbours": {"Zr": "6 Al (2 at 2.79 and 4 at 2.96 Å), 5 Zr (1 at 3.10 and 4 at 3.40 Å) and 4 Pt at 3.24 Å", "Pt": "4 Al at 2.50 Å and 8 Zr at 3.24 Å [cuboctahedron]", "Al": "2 Pt at 2.50 Å, 1 Al at 2.56 Å and 6 Zr (2 at 2.79 and 4 at 2.96 Å)"}, "lowest_mixture_of_other_formulas": [{"formula": "ZrPtAl", "space_group": "P-62c", "share_of_atoms": 0.48, "formation_energy_eV_per_atom": -1.139, "structure_is_from": "the Materials Project"}, {"formula": "Zr4Al3", "space_group": "P6/mmm", "share_of_atoms": 0.28, "formation_energy_eV_per_atom": -0.512, "structure_is_from": "the Materials Project"}, {"formula": "Zr2PtAl3", "space_group": "P6_3/mmc", "share_of_atoms": 0.24, "formation_energy_eV_per_atom": -0.893, "structure_is_from": "Alexandria"}], "energy_above_that_mixture_meV_per_atom": 47}, "notes_on_the_results": {"notes": ["No lower state came from starting with parallel spins."]}, "run_times": {"relaxation_and_ground_state": ["The learned potential PET-MAD, first guess at the structure, which DFT may not use (10 atoms): 13 s on 4 vCPUs (AMD EPYC).", "r²SCAN single point, 5 runs (10 atoms): from 7 s (180 k-points, light settings) to 14 s (504 k-points) on 4 vCPUs (AMD EPYC), summing to 52 s.", "r²SCAN relaxation (10 atoms, 192 k-points, 5 steps): 15 s on 4 vCPUs (AMD EPYC).", "r²SCAN single point with band energies (10 atoms, 250 k-points, bands at 138 k-points): 10 s on 16 vCPUs (AMD EPYC).", "r²SCAN single point with density of states (10 atoms, 175 k-points, 1,400-point k-mesh for the density of states): 8 s on 16 vCPUs (AMD EPYC).", "r²SCAN+SOC single point with density of states (10 atoms, 175 k-points, 1,400-point k-mesh for the density of states): 19 s on 16 vCPUs (AMD EPYC).", "Together these used 15 vCPU-minutes."]}}